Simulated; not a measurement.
{"formula": "K2MnSnI6", "space_group": "R-3", "property": "Bader charges", "method": {"name": "r²SCAN+U+rVV10 (U = 1.7 eV on Mn), with Bader's analysis of the density", "program": "our DFT code", "known_error": "In our tests on over 100 crystals, our DFT code's and VASP's mean charges of an element differed by 0.01 e in the median, and by about 0.3 e at most, in perchlorates, where our DFT code's match a calculation with all the electrons."}, "notes": ["A Bader charge is not an oxidation state: in a salt it's usually smaller, and in an alloy it also counts how the atoms share the space.", "Our own script averages the atoms' charges, and gives any maximum of the density on a bond between two like atoms of a non-metal or metalloid to those atoms.", "The values leave out spin–orbit coupling.", "The remaining notes are on the crystal's structure and ground state.", "In our tests on five chlorides and bromides, the gap in r²SCAN with a U was up to 1.5 eV too narrow.", "r²SCAN+U+rVV10 can choose the wrong magnetic order, or give one to a crystal that really has none."], "values": {"mean_charges_e": {"K": 0.85, "Mn": 1.22, "Sn": 1.0, "I": -0.65}, "mean_basin_volumes_Å3": {"K": 24.0, "Mn": 13.8, "Sn": 24.9, "I": 52.0}}, "structure": {"cell": {"a": 8.34, "c": 20.084}, "sites": [["K", "6c", 0, 0, 0.2196], ["Mn", "3a", 0, 0, 0], ["Sn", "3b", 0, 0, 0.5], ["I", "18f", 0.0167, 0.4155, 0.748]], "relaxed_in": "r²SCAN+U+rVV10 (U = 1.7 eV on Mn)", "starting_structure": "a calculated one from the Alexandria database"}, "ground_state": {"method": "r²SCAN+U+rVV10", "program": "our DFT code", "energy_above_hull_meV_per_atom": 48, "magnetic_order": "antiferromagnetic"}, "run_times": {"this_property": ["Our DFT code, r²SCAN+U+rVV10 single point with Bader charges (20 atoms, 64 k-points, spin-polarised): 99 s on 16 vCPUs (Intel Xeon)."]}}